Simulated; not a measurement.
{"title": "On LiF(100), SiCl₂(CH₃)₂ hands one Cl to one Li atom, and leaves with one of the surface's halogen atoms", "sort": "barrier of a ligand exchange", "process": "A model of a step in thermal atomic layer etching. Materials and reagents are varied systematically, so this pair needn't be a known or workable etch.", "equation": "F* + SiCl₂(CH₃)₂ → Cl* + SiFCl(CH₃)₂", "notation": "A star marks what is bound to the surface. Each gas is the one written molecule, though some would condense or form dimers, as those of Al and Ga do strongly.", "surface": "LiF(100). The reacting atom is one of the top Li atoms, chosen for its low coordination. It starts with 5 F as neighbours, of which no F is terminal. Only paths that hand the ligand to that atom were searched.", "series": [{"series": "On fluorides and fluorinated surfaces, SiCl₂(CH₃)₂ hands one Cl to a metal atom, and leaves with one of the surface's halogen atoms", "what_changes": "the surface", "here": "LiF(100)"}, {"series": "On LiF(100), a reagent hands one Cl to one Li atom, and leaves with one of the surface's halogen atoms", "what_changes": "the reagent", "here": "SiCl₂(CH₃)₂"}, {"series": "On LiF(100), a compound of Si hands one Cl to one Li atom, and leaves with one of the surface's halogen atoms", "what_changes": "the ligands that stay", "here": "SiCl₂(CH₃)₂"}], "method": {"slab": "The slab was cut from the crystal, at r²SCAN+rVV10's lattice, as a stoichiometric and nonpolar one whose ending the learned potential PET-MAD chose. Both its sides were relaxed in r²SCAN+rVV10 before its lowest atoms were held. For this record DFT relaxed all but the 60 held atoms of the slab's 150 (Li₇₅F₇₅), in a periodic cell of 11.58 by 11.58 Å at 118° (1.18 nm²) that is 27.5 Å high.", "dft": "Plane-wave PAW DFT, with a cutoff of 570 eV (around which the plane waves fade out), the Γ point alone, Gaussian smearing of 0.02 eV and a dipole correction. Each gas is one molecule in a box, at the same cutoff. Structures were converged on r²SCAN+rVV10's own forces, to 0.03 eV/Å unless a doubt says otherwise, by our optimiser, in which a learned potential only chooses the next point. Each energy is then a single point with a search for lower electronic states, magnetic ones included. The values in HSE06-D3(BJ), rev-vdW-DF2, RPBE and ωB97M-V are such single points on r²SCAN+rVV10's structures, and not those methods' own minima or saddles. RPBE has no dispersion term, so can put a state that dispersion binds, as it does a large adsorbed molecule, far too high.", "search": "Paths were searched with the potential PET-MAD (PET-MAD-S 1.6, learned from r²SCAN without spin), with D3(BJ) added. From 32 choices of reacting atoms it relaxed 208 poses with the bonds half made, tried to climb from 33 of them to saddles, and drove the bonds from 20 other starts, and found 21 paths, repeats included. The choices were of these sorts: Si goes to a bridging F of the same Li atom; Si goes to a bridging F that isn't bonded to that Li atom. 7 of the lowest paths were then tried in DFT. The record gives one that runs downhill from the gas if there is one, and otherwise the lowest, preferring those without side reactions. Each saddle has a negative curvature in DFT, and was followed down on both sides. A lower path, or another reaction altogether, may exist. Any barrier between the gas and the path's start wasn't searched for in DFT. Where a path's products lie above its saddle, it was ranked mostly by their energy in the potential. The potential also searched for deeper bound states, from about 30 starts in which the ligand had already passed. In r²SCAN+rVV10, none had a rise to the products over 0.1 eV above the path's largest.", "zero_point_terms": "They are harmonic, from the vibrations of 17 atoms at and around the reacting bonds, with all the others held. None is given for a value whose free molecule isn't wholly among those atoms.", "warnings": "The optimiser's points go through the program's interface for dynamics, which can warn of a trajectory's energy whenever the search jumps to an unrelated structure. A real change of electronic state at a given structure shows against its single point, and is then listed as a doubt."}, "known_errors": ["This sort missed our check against the temperatures at which chlorosilanes begin to exchange Cl for F on fluoride powders, which tests only an order. Over 14 cases, the path's highest point over the free reagent in r²SCAN+rVV10 put 16 of 22 like pairs (73%) in the measured order, where the mark was 75% and chance gives 50%. No other reagent or sort of surface was tested. Si(CH₃)₄, which doesn't react, lay above SiCl₄ on 5 of the 5 fluorides that have both values, where the mark was 5 of 6. No single step's measured barrier was found.", "A search with twice the effort and another seed led DFT to a highest saddle or a product over 0.1 eV lower in 8 of 28 repeated cases (by up to 1.19 eV), and to another sort of outcome in 3. On bare oxides alone, it found a lower one in 4 of 7. A finer k-mesh changed 14 cases' energies by 0.003 eV on average (0.4% of their mean size), and by at most 0.01.", "Molecules and crystals passed our check of the changes between like cases, against measured or tabulated enthalpies, which include the vibrations that these energies lack. r²SCAN+rVV10's mean errors, with their shares of the enthalpies' mean size, were 0.17 eV (5%) for 19 sublimations of halides, 0.10 eV (9%) for 13 gaseous dimers and adducts, 0.31 eV (33%) for 9 gas reactions that each exchange two to four F for Cl (half of it from InF₃ alone) and 0.33 eV (35%) for 4 reactions that form gaseous acetylacetonates. In the first two groups its values mostly lie above the enthalpies. On r²SCAN+rVV10's structures the four shares were 4, 8, 50 and 52% in HSE06-D3(BJ); 11, 10, 39 and 46% in rev-vdW-DF2; 43, 42, 41 and 53% in RPBE; 4, 5, 35 and 24% in ωB97M-V.", "Energies are electronic ones, extrapolated to no smearing, with no zero-point, thermal or entropy terms and no spin–orbit coupling. They hold for this slab and coverage, and the slab's size wasn't varied for this case."], "doubts": ["Some of these results are doubtful; see the notes after them."], "reacting_bonds": {"site_and_mechanism": "Si goes to a bridging F that isn't bonded to that Li atom", "bonds_to_form": ["Cl153–Li52", "Si151–F128"], "bonds_to_break": ["Si151–Cl153"]}, "outcome": "Two saddles were found on the path. The step's largest rise is from the adsorbed complex to the products apart.", "values": [{"quantity": "barrier", "definition": "The energy of saddle 1 less that of the adsorbed complex. It's the path's largest rise from a minimum to a later saddle. The path itself starts 0.04 eV above the latter, and no barrier between those two was calculated.", "eV": {"r²SCAN+rVV10": 0.91, "HSE06-D3(BJ)": 0.91, "rev-vdW-DF2": 0.91, "RPBE": 1.14, "ωB97M-V": 0.91}, "agreement": "The slab's 4 methods with dispersion span 0.00 eV, or 0% of r²SCAN+rVV10's value.", "zero_point_term_to_add_eV": {"r²SCAN+rVV10": -0.02}}, {"quantity": "saddle's energy from the gas", "definition": "The energy of saddle 1 less that of the reactants apart. It's negative where the saddle lies below the gas's level.", "eV": {"r²SCAN+rVV10": 0.51, "HSE06-D3(BJ)": 0.28, "rev-vdW-DF2": 0.6, "RPBE": 1.38, "ωB97M-V": 0.52}, "agreement": "The slab's 4 methods with dispersion agree on the sign, and span 0.32 eV, or 63% of r²SCAN+rVV10's value. RPBE, without dispersion, has the same sign as r²SCAN+rVV10."}, {"quantity": "reverse barrier", "definition": "The energy of saddle 1 less that of intermediate 2. It's the largest such rise on the way back from the path's end. Each method takes its own largest such value, among the sound states that it calculated, so in RPBE it's from the path's end to saddle 1.", "eV": {"r²SCAN+rVV10": 0.27, "HSE06-D3(BJ)": 0.32, "rev-vdW-DF2": 0.24, "RPBE": 0.34, "ωB97M-V": 0.29}, "agreement": "The slab's 4 methods with dispersion span 0.08 eV, or 30% of r²SCAN+rVV10's value.", "zero_point_term_to_add_eV": {"r²SCAN+rVV10": -0.03}}, {"quantity": "largest rise", "definition": "Each method's own largest rise from one state to a later one, between the reactants and the products, among the states that it calculated. In r²SCAN+rVV10 it's from the adsorbed complex to the products apart.", "eV": {"r²SCAN+rVV10": 1.91, "HSE06-D3(BJ)": 2.03, "rev-vdW-DF2": 1.7, "RPBE": 1.38, "ωB97M-V": 1.85}, "agreement": "The slab's 4 methods with dispersion span 0.33 eV, or 17% of r²SCAN+rVV10's value."}, {"quantity": "adsorption energy", "definition": "The energy of the adsorbed complex less that of the reactants apart. It's negative where the gas binds, before it reacts. Only places near the reacting sites were searched.", "eV": {"r²SCAN+rVV10": -0.4, "HSE06-D3(BJ)": -0.62, "rev-vdW-DF2": -0.31, "RPBE": 0.24, "ωB97M-V": -0.39}, "agreement": "The slab's 4 methods with dispersion agree on the sign, and span 0.31 eV, or 78% of r²SCAN+rVV10's value. RPBE, without dispersion, has the opposite sign to r²SCAN+rVV10."}, {"quantity": "reaction energy", "definition": "The energy of the products apart less that of the reactants apart. It's negative where the step releases energy. The surface after was relaxed from this path's end, and may not be in its lowest form.", "eV": {"r²SCAN+rVV10": 1.51, "HSE06-D3(BJ)": 1.4, "rev-vdW-DF2": 1.39, "RPBE": 1.11, "ωB97M-V": 1.46}, "agreement": "The slab's 4 methods with dispersion agree on the sign, and span 0.12 eV, or 8% of r²SCAN+rVV10's value. RPBE, without dispersion, has the same sign as r²SCAN+rVV10."}, {"quantity": "reaction energy before anything leaves", "definition": "The energy of the path's end less that of the reactants apart.", "eV": {"r²SCAN+rVV10": 0.4, "HSE06-D3(BJ)": 0.11, "rev-vdW-DF2": 0.46, "RPBE": 1.04, "ωB97M-V": 0.37}, "agreement": "The slab's 4 methods with dispersion agree on the sign, and span 0.35 eV, or 88% of r²SCAN+rVV10's value. RPBE, without dispersion, has the same sign as r²SCAN+rVV10."}, {"quantity": "desorption energy of what leaves", "definition": "The energy of the products apart less that of the path's end. It includes the surface's relaxation afterwards, and no barrier to it was searched for.", "eV": {"r²SCAN+rVV10": 1.12, "HSE06-D3(BJ)": 1.29, "rev-vdW-DF2": 0.93, "RPBE": 0.07, "ωB97M-V": 1.09}, "agreement": "The slab's 4 methods with dispersion agree on the sign, and span 0.36 eV, or 32% of r²SCAN+rVV10's value. RPBE, without dispersion, has the same sign as r²SCAN+rVV10."}, {"quantity": "reaction energy once the surface has settled", "definition": "The same equation's energy, with the surface after in the lowest form that a separate search found for the ligand on that atom. It was relaxed by DFT, at a cutoff of 570 eV throughout, and no path to it was calculated. This record's doubts don't cover that form.", "eV": {"r²SCAN+rVV10": -0.18, "rev-vdW-DF2": -0.06, "RPBE": 0.04, "HSE06-D3(BJ)": -0.28, "ωB97M-V": -0.2}, "agreement": "The slab's 4 methods with dispersion agree on the sign, and span 0.22 eV, or 122% of r²SCAN+rVV10's value. RPBE, without dispersion, has the opposite sign to r²SCAN+rVV10."}], "rate_constants": {"about": "log₁₀ of rates in s⁻¹ over one saddle at one site, by harmonic transition-state theory. Each takes its method's energies, and r²SCAN+rVV10's quantum vibrations of the atoms that the zero-point terms cover, with those under 50 cm⁻¹ raised to that. The spread is that of the methods with dispersion. It isn't the whole error, since tunnelling, other paths, anharmonic motion and the other atoms' entropy are left out. None is given where a barrier is too low for the theory, or from a molecule that the method binds by under 3kT. They haven't been checked against measurements, and aren't rates of growth or etching.", "tables": [{"of": "From the adsorbed complex over saddle 1. The molecule can desorb instead, so this doesn't rank gases by how readily they react. The products lie above this saddle, so the whole step can be far slower.", "rates": [{"celsius": 150, "log10_per_second": {"r²SCAN+rVV10": 1.9, "HSE06-D3(BJ)": 1.9, "rev-vdW-DF2": 1.9, "RPBE": null, "ωB97M-V": 1.8}, "spread_in_decades": 0.1}, {"celsius": 250, "log10_per_second": {"r²SCAN+rVV10": 4.0, "HSE06-D3(BJ)": 4.0, "rev-vdW-DF2": 3.9, "RPBE": null, "ωB97M-V": 3.9}, "spread_in_decades": 0.1}, {"celsius": 350, "log10_per_second": {"r²SCAN+rVV10": 5.3, "HSE06-D3(BJ)": 5.3, "rev-vdW-DF2": 5.3, "RPBE": null, "ωB97M-V": 5.3}, "spread_in_decades": 0.0}]}, {"of": "Backwards from intermediate 2 over saddle 1. The molecule can desorb instead, so this doesn't rank gases by how readily they react.", "rates": [{"celsius": 150, "log10_per_second": {"r²SCAN+rVV10": 10.0, "HSE06-D3(BJ)": 9.4, "rev-vdW-DF2": 10.3, "RPBE": null, "ωB97M-V": 9.8}, "spread_in_decades": 0.9}, {"celsius": 250, "log10_per_second": {"r²SCAN+rVV10": 10.6, "HSE06-D3(BJ)": 10.1, "rev-vdW-DF2": 10.8, "RPBE": null, "ωB97M-V": 10.4}, "spread_in_decades": 0.7}, {"celsius": 350, "log10_per_second": {"r²SCAN+rVV10": 11.0, "HSE06-D3(BJ)": 10.6, "rev-vdW-DF2": 11.2, "RPBE": null, "ωB97M-V": 10.9}, "spread_in_decades": 0.6}]}]}, "notes": ["Where two minima follow each other on the path, the saddle between them wasn't located. They can differ in conformation or in bonding."], "states": {"about": "All of these are r²SCAN+rVV10's, unless a key names another method. An atom's number is its place in the cell, and a bonded neighbour is any atom within about 1.3 times the sum of the covalent radii, which at a saddle can be a mere contact. Energies count from the surface before the step, with any arriving gas far away. An imaginary wavenumber is from DFT's curvature along a direction that the optimiser's model gave, so its size is a lower limit. A slab's gap and edges are those of the whole thin slab at its k-points, surface states and underside included, so they aren't the material's own. Where a molecule has no bound empty level, its LUMO is a state of its box. The dipole is the whole cell's, and is positive where its positive end is on top. A bond is called parted once it's over a fifth longer than at first, so its atoms can still be bonded neighbours.", "in_order": [{"state": "the surface before the step", "is": "a minimum", "bonded_neighbours_Å": {"Li52": "F110 1.95, F129 1.99, F124 1.99, F122 1.99, F123 1.99", "F128": "Li61 1.98, Li62 1.99, Li65 1.99, Li71 1.99, Li63 2.00"}, "bader_charges_e": {"Li52": 0.92, "F128": -0.91}, "gap_eV": {"r²SCAN+rVV10": 7.77, "HSE06-D3(BJ)": 8.75}, "band_edges_from_the_vacuum_eV": {"r²SCAN+rVV10": {"highest_filled": -8.18, "lowest_empty": -0.41}, "HSE06-D3(BJ)": {"highest_filled": -9.27, "lowest_empty": -0.53}}, "dipole_e_Å": -0.02}, {"state": "the arriving gas", "is": "a molecule of SiC₂H₆Cl₂", "lengths_Å": {"Si151–Cl153": 2.06}, "bonded_neighbours_Å": {"Si151": "C154 1.85, C158 1.85, Cl152 2.06, Cl153 2.06", "Cl153": "Si151 2.06"}, "bader_charges_e": {"Si151": 2.97, "Cl153": -0.79}, "homo_lumo_gap_eV": {"r²SCAN+rVV10": 7.34, "HSE06-D3(BJ)": 7.61}}, {"state": "the adsorbed complex", "is": "a minimum off the path, the lowest that was found with the gas whole, which may lie at another site", "energy_eV": -0.4, "lengths_Å": {"Si151–Cl153": 2.06, "Cl152–Li62": 2.83, "Cl153–Li52": 2.83}, "bonded_neighbours_Å": {"Li52": "F123 1.99, F110 1.99, F124 1.99, F122 2.00, F129 2.00, Cl153 2.83", "Li62": "F113 1.99, F123 1.99, F131 1.99, F128 2.00, F129 2.00, Cl152 2.83", "Si151": "C158 1.84, C154 1.85, Cl152 2.06, Cl153 2.06", "Cl152": "Si151 2.06, Li62 2.83", "Cl153": "Si151 2.06, Li52 2.83"}, "bader_charges_e": {"Li52": 0.92, "Li62": 0.92, "Si151": 2.97, "Cl152": -0.79, "Cl153": -0.79, "sum over the atoms from the gas": 0.0}, "gap_eV": {"r²SCAN+rVV10": 7.06, "HSE06-D3(BJ)": 7.45}, "dipole_e_Å": 0.35, "other_bonds_since_the_reactants": "Li62–Cl152 formed"}, {"state": "the path's start", "is": "a minimum", "energy_eV": -0.36, "lengths_Å": {"Cl153–Li52": 4.02, "Si151–F128": 3.56, "Si151–Cl153": 2.07}}, {"state": "saddle 1", "is": "a saddle", "energy_eV": 0.51, "lengths_Å": {"Cl153–Li52": 3.64, "Si151–F128": 1.97, "Si151–Cl153": 2.17}, "angles_deg": {"Si151–Cl153–Li52": 137, "Cl153–Si151–F128": 82}, "imaginary_wavenumber_per_cm": 86, "bonded_neighbours_Å": {"Li52": "F110 1.97, F122 1.97, F124 1.99, F123 1.99, F129 2.02", "F128": "Si151 1.97, Li65 2.09, Li71 2.23, Li62 2.23, Li61 2.44", "Si151": "C154 1.86, C158 1.88, F128 1.97, Cl152 2.17, Cl153 2.17", "Cl153": "Si151 2.17, Li62 2.46"}, "bader_charges_e": {"Li52": 0.92, "F128": -0.91, "Si151": 2.97, "Cl153": -0.8}, "gap_eV": {"r²SCAN+rVV10": 5.84, "HSE06-D3(BJ)": 6.39}, "dipole_e_Å": -0.43, "other_bonds_since_the_reactants": "Li62–Cl153 and Li71–Cl152 formed, and Li61–F128 and Li63–F128 parted"}, {"state": "intermediate 1", "is": "a minimum", "energy_eV": 0.25, "lengths_Å": {"Cl153–Li52": 3.69, "Si151–F128": 1.7, "Si151–Cl153": 2.31}, "other_bonds_since_the_reactants": "Li62–Cl153 and Li71–Cl152 formed, and Li63–F128 and Li65–F128 parted"}, {"state": "intermediate 2", "is": "a minimum", "energy_eV": 0.24, "lengths_Å": {"Cl153–Li52": 3.67, "Si151–F128": 1.7, "Si151–Cl153": 2.31}, "bonded_neighbours_Å": {"Li52": "F122 1.97, F110 1.98, F124 1.99, F123 1.99, F129 2.05", "F128": "Si151 1.70, Li62 2.32, Li71 2.34, Li65 2.34, Li61 2.39", "Si151": "F128 1.70, C158 1.86, C154 1.86, Cl152 2.31, Cl153 2.31", "Cl153": "Si151 2.31, Li62 2.38"}, "bader_charges_e": {"Li52": 0.92, "F128": -0.92, "Si151": 2.97, "Cl153": -0.81}, "gap_eV": {"r²SCAN+rVV10": 5.83, "HSE06-D3(BJ)": 6.35}, "dipole_e_Å": -0.52, "other_bonds_since_the_reactants": "Li62–Cl153 and Li71–Cl152 formed, and Li61–F128 and Li63–F128 parted"}, {"state": "saddle 2", "is": "a saddle", "energy_eV": 0.44, "lengths_Å": {"Cl153–Li52": 2.82, "Si151–F128": 1.67, "Si151–Cl153": 3.09}, "angles_deg": {"Si151–Cl153–Li52": 119, "Cl153–Si151–F128": 80}, "imaginary_wavenumber_per_cm": 61, "bonded_neighbours_Å": {"Li52": "F123 2.01, F122 2.03, F124 2.05, F129 2.06, F110 2.29, Cl153 2.82", "F128": "Si151 1.67, Li62 2.31, Li61 2.37, Li71 2.44, Li65 2.45", "Si151": "F128 1.67, C154 1.84, C158 1.84, Cl152 2.11", "Cl153": "Li62 2.32, Li52 2.82"}, "bader_charges_e": {"Li52": 0.92, "F128": -0.92, "Si151": 3.01, "Cl153": -0.85}, "gap_eV": {"r²SCAN+rVV10": 5.01, "HSE06-D3(BJ)": 5.52}, "dipole_e_Å": -0.43, "other_bonds_since_the_reactants": "Li62–Cl153 and Li71–Cl152 formed, and Li62–F113, Li63–F128, Li65–F128 and Li71–F128 parted"}, {"state": "the path's end", "is": "a minimum", "energy_eV": 0.4, "lengths_Å": {"Cl153–Li52": 2.46, "Si151–F128": 1.66, "Si151–Cl153": 3.64}, "bonded_neighbours_Å": {"Li52": "F124 2.03, F122 2.03, F123 2.08, F129 2.16, F110 2.43, Cl153 2.46", "F128": "Si151 1.66, Li61 2.38, Li62 2.41, Li71 2.43, Li65 2.49", "Si151": "F128 1.66, C154 1.83, C158 1.83, Cl152 2.07", "Cl153": "Li62 2.38, Li52 2.46"}, "bader_charges_e": {"Li52": 0.92, "F128": -0.91, "Si151": 3.04, "Cl153": -0.88}, "gap_eV": {"r²SCAN+rVV10": 5.01, "HSE06-D3(BJ)": 5.51}, "dipole_e_Å": -0.35, "other_bonds_since_the_reactants": "Li62–Cl153 and Li71–Cl152 formed, and Li52–F110, Li61–F128, Li62–F113, Li62–F128, Li63–F128, Li65–F128 and Li71–F128 parted"}, {"state": "the surface after the step", "is": "a minimum", "lengths_Å": {"Cl153–Li52": 2.32}, "bonded_neighbours_Å": {"Li52": "F124 1.95, F122 1.97, F123 2.16, F129 2.40, F110 2.48, Cl153 2.32", "Cl153": "Li62 2.29, Li52 2.32"}, "bader_charges_e": {"Li52": 0.91, "Cl153": -0.9}, "gap_eV": {"r²SCAN+rVV10": 4.55, "HSE06-D3(BJ)": 5.12}, "band_edges_from_the_vacuum_eV": {"r²SCAN+rVV10": {"highest_filled": -6.3, "lowest_empty": -1.75}, "HSE06-D3(BJ)": {"highest_filled": -6.93, "lowest_empty": -1.81}}, "dipole_e_Å": -0.85, "other_bonds_since_the_reactants": "Li62–Cl153 formed, and Li52–F110, Li52–F129 and Li62–F113 parted"}, {"state": "the leaving gas", "is": "a molecule of SiC₂H₆ClF", "lengths_Å": {"Si151–F128": 1.6}, "bonded_neighbours_Å": {"F128": "Si151 1.60", "Si151": "F128 1.60, C154 1.84, C158 1.84, Cl152 2.06"}, "bader_charges_e": {"F128": -0.87, "Si151": 3.08}, "homo_lumo_gap_eV": {"r²SCAN+rVV10": 7.43, "HSE06-D3(BJ)": 7.72}}]}, "structures": {"about": "Positions in Å of the reacting groups and the atoms that hold them, with the vacuum along +z. The minima and saddles are r²SCAN+rVV10's. The slab is periodic in its plane, so two bonded atoms may be printed a cell apart.", "the path's start": "Li52 5.79 5.79 13.93; Li61 2.39 7.84 13.95; Li62 3.07 5.12 13.97; Li63 1.36 6.14 12.00; Li65 0.34 4.43 13.90; Li71 -0.33 7.16 13.98; F110 5.80 5.79 11.98; F122 6.82 7.50 13.99; F123 4.77 4.09 13.99; F124 7.50 4.77 13.99; F128 1.36 6.12 13.99; F129 4.10 6.82 13.96; Si151 1.11 5.78 17.52; Cl152 0.17 7.50 16.86; Cl153 3.07 5.85 16.89; C154 0.27 4.30 16.79; H155 -0.09 3.64 17.59; H156 -0.58 4.60 16.18; H157 0.97 3.72 16.18; C158 1.11 5.83 19.37; H159 1.61 6.73 19.73; H160 0.09 5.82 19.75; H161 1.64 4.96 19.77", "saddle 1": "Li52 5.79 5.80 13.94; Li61 2.45 7.95 13.98; Li62 3.17 5.05 14.13; Li63 1.36 6.13 11.84; Li65 0.29 4.35 14.02; Li71 -0.44 7.22 14.13; F110 5.79 5.79 11.97; F122 6.80 7.49 13.98; F123 4.80 4.07 13.96; F124 7.50 4.77 13.98; F128 1.28 5.99 14.84; F129 4.06 6.84 13.94; Si151 1.18 5.83 16.80; Cl152 -0.17 7.50 16.56; Cl153 3.30 5.42 16.56; C154 0.22 4.23 16.68; H155 0.00 3.87 17.68; H156 -0.73 4.38 16.16; H157 0.80 3.46 16.16; C158 1.40 6.20 18.63; H159 1.96 7.13 18.79; H160 0.43 6.31 19.12; H161 1.96 5.39 19.11", "saddle 2": "Li52 5.74 5.77 14.24; Li61 2.49 7.98 13.92; Li62 3.32 4.99 14.37; Li63 1.39 6.12 11.81; Li65 0.27 4.27 13.95; Li71 -0.53 7.26 14.03; F110 5.79 5.79 11.96; F122 6.79 7.49 14.01; F123 4.83 4.01 13.86; F124 7.52 4.77 14.01; F128 1.43 6.16 15.00; F129 4.03 6.86 13.92; Si151 1.30 6.44 16.64; Cl152 -0.64 7.26 16.66; Cl153 4.15 5.25 16.51; C154 1.05 4.85 17.53; H155 0.76 5.07 18.56; H156 0.22 4.31 17.07; H157 1.95 4.23 17.53; C158 2.39 7.85 17.12; H159 3.27 7.89 16.48; H160 1.83 8.79 17.09; H161 2.76 7.68 18.13", "the path's end": "Li52 5.80 5.76 14.37; Li61 2.49 7.98 13.91; Li62 3.40 5.01 14.47; Li63 1.40 6.12 11.81; Li65 0.28 4.28 13.95; Li71 -0.53 7.26 13.99; F110 5.79 5.79 11.94; F122 6.79 7.49 14.02; F123 4.82 4.00 13.84; F124 7.53 4.77 14.01; F128 1.39 6.20 15.06; F129 3.99 6.85 13.93; Si151 1.21 6.54 16.67; Cl152 -0.73 7.27 16.74; Cl153 4.63 5.31 16.49; C154 1.27 4.95 17.58; H155 1.02 5.12 18.63; H156 0.54 4.25 17.17; H157 2.27 4.53 17.51; C158 2.36 7.91 17.08; H159 3.39 7.58 16.93; H160 2.14 8.79 16.46; H161 2.23 8.20 18.12"}, "notes_on_the_results": {"doubts": ["Another proposed path, which might be lower, came to nothing in DFT. The path has a hump, at which no saddle was found.", "This path leaves the surface 1.69 eV above its lowest form, so its reaction energy, and any rise to its products, overstate what the exchange has to cost."]}, "run_times": ["search for a molecule's low forms with the learned potential OrbMol-v2, 2 runs (11 atoms): 19 s each on 8 vCPUs (AMD EPYC).", "search for the step's paths with the learned potential PET-MAD and D3(BJ) (161 atoms): 6,391 s on 16 vCPUs (AMD EPYC).", "r²SCAN+rVV10 relaxation, with the learned potential PET-MAD choosing the steps, 9 runs (150 to 161 atoms): 31 to 276 s each on 16 vCPUs (AMD EPYC, Intel Xeon).", "r²SCAN+rVV10 single point, with a search for lower electronic states, 15 runs (150 to 161 atoms): 37 to 116 s each on 16 vCPUs (AMD EPYC, AMD EPYC 9755, Intel Xeon, Intel Xeon 6975P-C).", "r²SCAN+rVV10 relaxation of a molecule in the DFT code, with the learned potential PET-MAD choosing the steps, 3 runs (11 atoms): 19 to 31 s each on 8 vCPUs (AMD EPYC).", "r²SCAN+rVV10 single point of a molecule in the DFT code, with a search for lower electronic states, 5 runs (11 atoms): 28 to 40 s each on 8 vCPUs (AMD EPYC).", "r²SCAN+rVV10 search for saddles and their ends in the DFT code, with the learned potential PET-MAD choosing the steps (161 atoms): 13,232 s on 16 vCPUs (Intel Xeon).", "rev-vdW-DF2 single point of a molecule in the DFT code, with a search for lower electronic states, 4 runs (11 atoms): 26 to 41 s each on 8 vCPUs (AMD EPYC).", "RPBE single point of a molecule in the DFT code, with a search for lower electronic states, 4 runs (11 atoms): 14 to 22 s each on 8 vCPUs (AMD EPYC).", "HSE06-D3(BJ) single point of a molecule in the DFT code, with a search for lower electronic states, 4 runs (11 atoms): 33 to 51 s each on 8 vCPUs (AMD EPYC).", "ωB97M-V single point of a molecule in the DFT code, with a search for lower electronic states, 2 runs (11 atoms): 112 to 119 s each on 8 vCPUs (AMD EPYC).", "rev-vdW-DF2 single point, with a search for lower electronic states, 3 runs (150 to 161 atoms): 28 to 120 s each on 16 vCPUs (AMD EPYC, Intel Xeon Platinum 8375C).", "RPBE single point, with a search for lower electronic states, 3 runs (150 to 161 atoms): 17 to 54 s each on 16 vCPUs (AMD EPYC, AMD EPYC 9755, Intel Xeon).", "HSE06-D3(BJ) single point, with a search for lower electronic states (150 atoms): 21 s on one H200.", "ωB97M-V single point, with a search for lower electronic states (150 atoms): 25 s on one H200.", "rev-vdW-DF2 single points on 5 structures in the DFT code, with a search for lower electronic states (161 atoms): 388 s on 16 vCPUs (Intel Xeon).", "RPBE single points on 5 structures in the DFT code, with a search for lower electronic states (161 atoms): 402 s on 16 vCPUs (Intel Xeon).", "HSE06-D3(BJ) single points on 5 structures in the DFT code, with a search for lower electronic states (161 atoms): 70 s on one H100.", "ωB97M-V single points on 5 structures in the DFT code, with a search for lower electronic states (161 atoms): 118 s on one H100.", "r²SCAN+rVV10 force constants by finite differences in the DFT code, 7 runs (150 to 161 atoms): 1,279 to 4,021 s each on 16 vCPUs (AMD EPYC, AMD EPYC 9755, Intel Xeon, Intel Xeon 6975P-C).", "r²SCAN+rVV10 force constants by finite differences in the DFT code, 2 runs (11 atoms): 143 to 168 s each on 8 vCPUs (AMD EPYC).", "HSE06-D3(BJ) single point, with a search for lower electronic states (161 atoms): 14 s on one H100.", "ωB97M-V single point, with a search for lower electronic states (161 atoms): 25 s on one H100.", "search for bound states with the learned potential PET-MAD and D3(BJ) (161 atoms): 345 s on 16 vCPUs (Intel Xeon).", "search for low forms with the learned potential PET-MAD and D3(BJ) (150 atoms): 1,852 s on 16 vCPUs (AMD EPYC).", "HSE06-D3(BJ) single point, with a search for lower electronic states (150 atoms): 218 s on 16 vCPUs (AMD EPYC).", "ωB97M-V single point, with a search for lower electronic states (150 atoms): 741 s on 16 vCPUs (AMD EPYC).", "r²SCAN+rVV10 relaxation of a molecule in the DFT code, with the learned potential OrbMol-v2 choosing the steps, 2 runs (11 atoms): 19 to 20 s each on 16 vCPUs (AMD EPYC).", "a run of the DFT code that needed more memory, 2 runs (11 atoms): 52 to 53 s each on 8 vCPUs (AMD EPYC).", "ωB97M-V single point of a molecule in the DFT code, with a search for lower electronic states, 2 runs (11 atoms): 19 to 21 s each on one H200."]}